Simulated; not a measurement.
{"formula": "C17H17NO3", "space_group": "P2_1/m", "property": "refractive index and optical absorption", "method": {"name": "r²SCAN+rVV10 by independent particles, moved to HSE06's gap, without excitons, local fields, phonons or spin–orbit coupling", "program": "dft", "known_error": "In our tests on three crystals of molecules or rare-gas atoms the refractive index was 6 to 9% too high, partly because their relaxed cells are denser than the measured ones."}, "notes": ["Local fields, which are strong in a molecule or a molecular ion, would lower the index most along its bonds, and can halve the birefringence, though they hardly changed a carbonate's.", "The onsets rest on HSE06's gap, which is too narrow in such crystals, and leave out excitons, which lower a real edge and so take back much of that error, or reverse it. In our two tests, that gap lay 0.3 and 0.4 eV above the measured edge of absorption.", "Coordinates of k are in the reciprocal axes of the conventional cell.", "The remaining notes are on the crystal's structure and ground state.", "In a crystal of molecules, the gap in r²SCAN+rVV10 was typically 35 to 45% narrower than by G₀W₀ in our tests."], "values": {"refractive_index_at_long_wavelengths": 1.84, "electronic_permittivity": 3.37, "refractive_index_at_589_nm": 1.92, "refractive_index_at_589_nm_by_polarisation": {"along b": 1.55, "at 22° from a": 2.0, "at 42° from c": 2.16}, "birefringence_at_long_wavelengths": 0.502, "birefringence_at_589_nm": 0.612, "abbe_number": 11, "onset_of_direct_absorption_at_1_per_μm_eV": 3.01, "onset_above_band_gap_eV": 0.11, "onset_of_direct_absorption_at_10_per_μm_eV": 3.18, "direct_absorption_at_589_nm_per_μm": 0, "efficiency_of_an_ideal_solar_cell_0.5_μm_thick_by_direct_absorption_percent": 4.0}, "structure": {"cell": {"a": 8.825, "b": 6.866, "c": 11.621, "beta": 110.54}, "sites": [["C", "2e", 0.0112, 0.25, 0.0801], ["C", "2e", 0.0324, 0.25, 0.8701], ["C", "2e", 0.3982, 0.25, 0.4632], ["C", "2e", 0.419, 0.25, 0.3493], ["C", "2e", 0.4339, 0.25, 0.1079], ["C", "2e", 0.5345, 0.25, 0.5696], ["C", "2e", 0.5718, 0.25, 0.3391], ["C", "2e", 0.5949, 0.25, 0.2149], ["C", "2e", 0.6898, 0.25, 0.5608], ["C", "2e", 0.705, 0.25, 0.7591], ["C", "2e", 0.7084, 0.25, 0.4471], ["C", "2e", 0.766, 0.25, 0.8861], ["C", "2e", 0.8012, 0.25, 0.686], ["C", "2e", 0.9343, 0.25, 0.9429], ["C", "2e", 0.969, 0.25, 0.7429], ["C", "4f", 0.3097, 0.5675, 0.7949], ["H", "2e", 0.0473, 0.25, 0.689], ["H", "2e", 0.1625, 0.25, 0.9159], ["H", "2e", 0.31, 0.25, 0.269], ["H", "2e", 0.4566, 0.25, 0.0213], ["H", "2e", 0.6866, 0.25, 0.9392], ["H", "2e", 0.8293, 0.25, 0.4427], ["H", "2e", 0.9222, 0.25, 0.1253], ["H", "4f", 0.0876, 0.1218, 0.112], ["H", "4f", 0.188, 0.5677, 0.726], ["H", "4f", 0.2976, 0.5626, 0.8854], ["H", "4f", 0.3617, 0.1209, 0.1087], ["H", "4f", 0.3708, 0.0649, 0.7827], ["O", "2e", 0.1209, 0.25, 0.3683], ["O", "2e", 0.2204, 0.25, 0.5674], ["O", "2e", 0.5423, 0.25, 0.6885], ["N", "2e", 0.2354, 0.25, 0.4662]], "relaxed_in": "r²SCAN+rVV10", "starting_structure": "a measured one from the Crystallography Open Database"}, "ground_state": {"method": "r²SCAN+rVV10", "program": "dft", "energy_above_hull_meV_per_atom": 240, "magnetic_order": "none"}, "notes_on_the_results": {"notes": ["Every transition is moved up by 0.74 eV, which makes the least direct gap 2.90 eV, as in HSE06. That is also its band gap.", "The transition across r²SCAN+rVV10's least direct gap, at the zone-boundary point k = (0.5, 0, 0), is forbidden or nearly so: its Kane energy 2|p|²/m is under 0.01 eV. The first transition at that point whose mean Kane energy is 1 eV or more lies 1.51 eV higher.", "Some polarisation reaches 1 per μm at 2.97 eV, and at 3.20 eV all of them do, a spread of 0.23 eV. The first polarisation lies at 22° from c and the last at 9° from a, 56° apart.", "Up to 10 eV, the mean ε₂, smoothed by 0.1 eV, has 7 peaks, of which the lowest in energy and the most prominent are 2.4 at 3.4 eV, 5.6 at 4.8 eV, 3.1 at 5.8 eV and 1.7 at 7.5 eV.", "Sunlight (AM1.5G) offers 2.4 mA/cm² above the band gap of 2.90 eV, of which a film 500 nm thick on a mirror, with no reflection at its front, absorbs 1.7. With only the radiative loss of a perfect absorber with that gap, a film's efficiency would be 4.0%.", "The remaining notes are on the crystal's structure and ground state.", "Its volume ends 7% smaller than in the measured structure from which it began. The calculation leaves out thermal and zero-point expansion.", "The crystal's relaxation began in space group P2_1 with 76 atoms in the primitive cell, and ended within 0.03 Å of the higher symmetry of space group P2_1/m."]}, "run_times": {"this_property": ["HSE06 single point with band energies (76 atoms, 18 k-points, bands at 6 k-points): 61 s on 32 vCPUs (Intel Xeon).", "r²SCAN+rVV10 single point with independent-particle optics (76 atoms, 24 k-points, 278 bands, k·p interpolation between the k-points): 51 s on 16 vCPUs (AMD EPYC).", "r²SCAN+rVV10 single point with independent-particle optics (76 atoms, 24 k-points, 1 k-point for the optics, 96 empty bands): 30 s on 16 vCPUs (AMD EPYC).", "Together these used 54 vCPU-minutes."]}}